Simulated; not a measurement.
{"formula": "CrVAsO6", "space_group": "P4_2nm", "property": "surface energy and band edges", "of": {"face": "(1 1 0)", "terminations": ["O, with 2 O at 0.10 Å beneath it as cut", "O, with 2 O at 0.10 Å beneath it as cut"]}, "method": {"name": "r²SCAN+U (U = 1 eV on Cr and 1 eV on V) on a slab", "program": "dft"}, "notes": ["The cut breaks 3.6 As–O (1.84 Å), 3.6 Cr–O (1.96 Å) and 3.6 V–O (1.92 Å) bonds per nm², for the two new faces together.", "The slab's two sides end in the same planes, but their atoms may lie differently, so its energy and stress are their means, and any pair of numbers has one for each.", "In the slab, the orbitals that have a U started from the crystal's own filling. The free atoms were slightly shaken. The outer ions' other fillings weren't searched, and one may lie lower.", "The slab is bare and stoichiometric. A learned potential (PET-OMat) chose its cut and starting positions, from which r²SCAN+U relaxed it.", "The remaining notes are on the crystal's structure and ground state.", "In our tests on oxides, the gap in r²SCAN with a U missed measured ones by 0.5 eV on average, and was about as often too wide as too narrow.", "r²SCAN+U can choose the wrong magnetic order, or give one to a crystal that really has none."], "caution": "Some of these results are doubtful; see the notes after them.", "values": {"mean_surface_energy_J_per_m2": null, "ionisation_energy_eV": null, "electron_affinity_eV": null}, "structure": {"cell": {"a": 4.441, "c": 8.74}, "sites": [["Cr", "2a", 0, 0, 0], ["V", "2a", 0, 0, 0.3309], ["As", "2a", 0, 0, 0.6642], ["O", "4c", 0.1883, 0.1883, 0.503], ["O", "4c", 0.1944, 0.1944, 0.8217], ["O", "4c", 0.2077, 0.2077, 0.1662]], "relaxed_in": "r²SCAN+U (U = 1 eV on Cr and 1 eV on V)", "starting_structure": "a calculated one from the Alexandria database", "slab": {"atoms": 72, "thickness_A": 12.6, "surface_cell": {"a": 6.28, "b": 8.74, "gamma": 90.0}}}, "ground_state": {"method": "r²SCAN+U", "program": "dft", "energy_above_hull_meV_per_atom": 0, "magnetic_order": "antiferromagnetic"}, "notes_on_the_results": {"notes": ["The slab, or the cell that it's set against, may not have kept the crystal's state of spins and orbitals, since the slab has under a quarter of that cell's gap. So its figures are unreliable, and none is given as a value."], "on_the_method": {"known_error": "None applies, since it gives no value."}}, "run_times": {"this_property": ["The learned potential PET-OMat, first guess at the structure, which DFT may not use (18 atoms): 9 s on 4 vCPUs (Intel Xeon).", "The learned potential PET-OMat, screening and relaxations of candidate slabs, 4 runs: from 49 s (at most 96 atoms, 1 face) to 4.2 min (at most 96 atoms, 10 faces) on 16 vCPUs, summing to 8.9 min.", "r²SCAN+U relaxation in a fixed cell, 8 runs (spin-polarised): from 21 s (18 atoms, 96 k-points, 6 steps) to 4.7 min (72 atoms, 6 k-points, cell with vacuum, 12 steps) on 16 vCPUs, summing to 17 min.", "r²SCAN+U single point, 3 runs (18 atoms, spin-polarised): from 33 s (96 k-points) to 59 s (105 k-points) on 4 vCPUs (Intel Xeon), summing to 2.1 min.", "r²SCAN+U single point, 11 runs (spin-polarised): from 24 s (18 atoms, 220 k-points) to 42 min (90 atoms, 78 k-points, cell with vacuum) on 16 vCPUs, summing to 66 min.", "r²SCAN+U single point with band energies (90 atoms, 28 k-points, bands at 35 k-points, spin-polarised, cell with vacuum): 6.1 min on 16 vCPUs (AMD EPYC).", "r²SCAN+U single point with band energies (18 atoms, 75 k-points, bands at 1 k-point, spin-polarised): 26 s on 4 vCPUs (Intel Xeon).", "HSE06 single point with band energies (18 atoms, 75 k-points, bands at 2 k-points, spin-polarised): 44 s on 16 vCPUs (AMD EPYC).", "HSE06 single point (54 atoms, 8 k-points, spin-polarised, cell with vacuum): 89 min on 16 vCPUs (AMD EPYC).", "Together these used 50 vCPU-hours.", "These runs were for 3 cuts of its faces together."]}}